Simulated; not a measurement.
{"formula": "KCoPO4·H2O", "space_group": "Pc", "property": "electronic permittivity and Born charges", "method": {"name": "HSE06 perturbation theory, with the ions held, on the structure from r²SCAN+U (U = 2.3 eV on Co), in its magnetic order and averaged over that order's domains", "program": "dft", "known_error": "In our tests of HSE06 on 15 magnetic insulators, beside four in which it gave no value or didn't finish, the electronic permittivity was typically 6% from the measured one, and no crystal's mean error was much over 10%, except in two compounds of Eu, whose values were 20 and 51% too high, but no tested crystal was molecular or hydrogen-bonded."}, "notes": ["The indices and the reflectance, at normal incidence, hold well below the gap and above the vibrations, and the polarisability is by Clausius and Mossotti's relation. A single permittivity is a mean over directions, and the single index and the reflectance follow from the mean electronic permittivity. The principal indices are listed lowest first, and the birefringence is their spread.", "Tensors have x along a and y in the plane of a and b, and a Born tensor is that of the atom at its site's listed position, with a row for each direction of the field. An element's sites are numbered in the structure's order.", "The structure's stability wasn't tested in HSE06.", "The remaining notes are on the crystal's structure and ground state.", "In our tests on oxides, the gap in r²SCAN with a U missed measured ones by 0.5 eV on average, and was about as often too wide as too narrow.", "r²SCAN+U can choose the wrong magnetic order, or give one to a crystal that really has none."], "caution": "The crystal's structure or ground state is in some doubt; see the notes after the results.", "structure": {"cell": {"a": 4.786, "b": 8.251, "c": 7.184, "beta": 128.95}, "sites": [["K", "2a", 0, 0.0443, 0], ["Co", "2a", 0.1202, 0.4853, 0.9952], ["H", "2a", 0.476, 0.3097, 0.8903], ["H", "2a", 0.6522, 0.2933, 0.1632], ["P", "2a", 0.5607, 0.2859, 0.5001], ["O", "2a", 0.215, 0.377, 0.2862], ["O", "2a", 0.4248, 0.2868, 1], ["O", "2a", 0.4915, 0.1062, 0.4958], ["O", "2a", 0.6452, 0.3695, 0.7266], ["O", "2a", 0.8676, 0.3127, 0.4892]], "relaxed_in": "r²SCAN+U (U = 2.3 eV on Co)", "starting_structure": "a calculated one from the Materials Project"}, "values": {"electronic_permittivity": 2.61, "refractive_index": 1.61, "principal_refractive_indices": [1.587, 1.616, 1.642], "birefringence": 0.055, "reflectance_below_the_gap": 0.055, "electronic_polarisability_Å3_per_formula_unit": 9.19, "electronic_permittivity_tensor": [[2.66, 0, -0.04], [0, 2.52, 0], [-0.04, 0, 2.64]], "born_charges_e": [{"site": "K", "mean": 1.23, "tensor": [[1.16, 0.04, 0.02], [0.03, 1.4, 0], [0.01, 0, 1.14]]}, {"site": "Co", "mean": 2.14, "tensor": [[2.4, 0.03, 0.03], [0.12, 1.85, -0.05], [0.04, -0.04, 2.16]]}, {"site": "H1", "mean": 0.6, "tensor": [[0.77, 0.11, -0.31], [0.06, 0.37, -0.06], [-0.33, -0.09, 0.67]]}, {"site": "H2", "mean": 0.58, "tensor": [[0.44, 0.01, -0.11], [0, 0.36, 0.05], [-0.03, 0.03, 0.94]]}, {"site": "P", "mean": 3.38, "tensor": [[3.46, -0.2, -0.08], [0, 3.38, -0.03], [-0.14, 0, 3.3]]}, {"site": "O1", "mean": -1.74, "tensor": [[-1.66, 0.35, -0.08], [0.27, -1.42, 0.39], [-0.08, 0.51, -2.16]]}, {"site": "O2", "mean": -1.11, "tensor": [[-1.08, 0.13, 0.24], [0.13, -1.0, 0.02], [0.14, 0.04, -1.24]]}, {"site": "O3", "mean": -1.61, "tensor": [[-1.32, -0.17, 0], [-0.23, -2.26, -0.01], [0, -0.01, -1.25]]}, {"site": "O4", "mean": -1.78, "tensor": [[-1.71, 0.24, 0.18], [0.16, -1.35, -0.36], [0.22, -0.49, -2.29]]}, {"site": "O5", "mean": -1.69, "tensor": [[-2.46, -0.44, 0.11], [-0.38, -1.33, -0.01], [0.16, -0.02, -1.29]]}]}, "ground_state": {"method": "r²SCAN+U", "program": "dft", "energy_above_hull_meV_per_atom": 1, "magnetic_order": "antiferromagnetic"}, "notes_on_the_results": {"notes": ["The remaining notes are on the crystal's structure and ground state.", "The crystal's relaxation began in space group Pm with 20 atoms in the primitive cell, and didn't keep that symmetry."]}, "run_times": {"this_property": ["HSE06 single point (40 atoms, 8 k-points, spin-polarised): 19 min on 16 vCPUs (AMD EPYC).", "HSE06 DFPT permittivity and Born charges with their ground state (40 atoms, 8 k-points, further k-points of its own for the field's response, spin-polarised): 8.4 min on 32 vCPUs (AMD EPYC).", "Together these used 9.6 vCPU-hours."]}}